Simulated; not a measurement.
{"formula": "ZnIn2Se4", "space_group": "I-4", "property": "Seebeck coefficient against doping and temperature", "of": {"carriers": "holes"}, "method": {"name": "Boltzmann equation at a constant relaxation time, on HSE06's bands with spin–orbit coupling, as our own script fitted them to its levels and r²SCAN's", "program": "The DFT code and BoltzTraP2 26.3.1"}, "notes": ["BoltzTraP2 interpolated the bands from 156 k-points that symmetry leaves distinct, and misses further points near the edges by about 1 meV.", "Each mass is that of one parabolic band with as many holes and the same conductivity or Seebeck coefficient.", "The values without an axis are for grains of all orientations side by side.", "While one sign of carrier conducts, the coefficient depends on how the relaxation time changes with energy, and not on its length. The second set of values has scattering in proportion to the density of states, which in doped crystals missed measurements by more, nearly always falling short, and sometimes had the wrong sign.", "Doping only moves the Fermi level in the static crystal's bands, which is crude at 10²¹ per cm³. Phonon drag and polarons are left out, and whether the crystal can be so doped or so heated isn't calculated.", "The remaining notes are on the crystal's structure and ground state.", "The gap in r²SCAN+rVV10 is typically 20 to 30% too narrow, by our tests."], "caution": "Some of these results are doubtful; see the notes after them.", "structure": {"cell": {"a": 5.702, "c": 11.535}, "sites": [["Zn", "2a", 0, 0, 0], ["In", "2b", 0, 0, 0.5], ["In", "2c", 0, 0.5, 0.25], ["Se", "8g", 0.2153, 0.2635, 0.8685]], "relaxed_in": "r²SCAN+rVV10", "starting_structure": "a measured one from the Crystallography Open Database"}, "values": {"net_doping_per_cm3": [1e+18, 1e+19, 1e+20, 1e+21], "seebeck_coefficient_microvolt_per_K": {"300 K": [483, 296, 145, 50], "600 K": [615, 419, 234, 96], "900 K": [685, 488, 296, 134]}, "seebeck_coefficient_with_scattering_by_density_of_states_microvolt_per_K": {"300 K": [354, 176, 78, 20], "600 K": [504, 310, 147, 43], "900 K": [584, 387, 204, 66]}, "seebeck_coefficient_by_axis_microvolt_per_K": {"a": {"300 K": [476, 291, 144, 50], "600 K": [613, 417, 233, 96], "900 K": [684, 487, 295, 133]}, "c": {"300 K": [501, 310, 148, 49], "600 K": [620, 423, 236, 96], "900 K": [688, 490, 297, 136]}}, "conductivity_over_relaxation_time_1e18_per_ohm_m_s": {"300 K": [0.039, 0.38, 3.5, 30], "600 K": [0.034, 0.34, 3.3, 29], "900 K": [0.031, 0.31, 3.1, 28]}, "conductivity_over_relaxation_time_by_axis_1e18_per_ohm_m_s": {"a": {"300 K": [0.042, 0.4, 3.6, 31], "600 K": [0.035, 0.35, 3.4, 30], "900 K": [0.032, 0.32, 3.2, 29]}, "c": {"300 K": [0.033, 0.33, 3.2, 28], "600 K": [0.031, 0.31, 3.1, 27], "900 K": [0.029, 0.29, 2.9, 26]}}, "fermi_level_below_the_valence_band_top_eV": {"300 K": [-0.07, 0.0, 0.08, 0.27], "600 K": [-0.21, -0.09, 0.04, 0.26], "900 K": [-0.39, -0.21, -0.02, 0.23]}, "conductivity_mass_in_electron_masses": {"300 K": [0.73, 0.75, 0.81, 0.95], "600 K": [0.83, 0.83, 0.86, 0.97], "900 K": [0.9, 0.9, 0.91, 1.0]}, "seebeck_mass_in_electron_masses": {"300 K": [0.92, 0.99, 1.3, 1.7], "600 K": [1.3, 1.3, 1.4, 1.7], "900 K": [1.5, 1.5, 1.5, 1.7]}, "highest_power_factor_over_relaxation_time_1e10_W_per_m_K2_s": {"300 K": 7.7, "600 K": 27, "900 K": 50}, "doping_at_that_power_factor_per_cm3": {"300 K": 2e+20, "600 K": 1e+21, "900 K": 1e+21}, "seebeck_coefficient_at_that_power_factor_microvolt_per_K": {"300 K": 103, "600 K": 96, "900 K": 134}, "with_a_coefficient_of_at_least_100_microvolt_per_K": {"highest_power_factor_over_relaxation_time_1e10_W_per_m_K2_s": {"600 K": 27}, "doping_at_that_power_factor_per_cm3": {"600 K": 9e+20}, "seebeck_coefficient_at_that_power_factor_microvolt_per_K": {"600 K": 101}}, "gap_of_these_bands_eV": 1.83}, "ground_state": {"method": "r²SCAN+rVV10", "program": "dft", "energy_above_hull_meV_per_atom": 0, "magnetic_order": "none"}, "notes_on_the_results": {"notes": ["The bands are r²SCAN's, corrected by a fit to HSE06's own levels at 51 k-points. Near the edges the fit misses a point that is left out of it by about 1 meV, on average.", "The bands have a gap of 1.83 eV, against a gap of 1.39 eV in r²SCAN with spin–orbit coupling.", "Within 0.3 eV of their top, the valence bands have maxima at Γ (one valley) and at Γ (one valley, 0.06 eV lower).", "The highest power factor is sought among the dopings of 10¹⁷ to 10²¹ per cm³ that give the coefficient the carriers' own sign, and leave the Fermi level within 0.5 eV of the gap. At 600 and 900 K it is still rising at one of those limits. At 600 K its coefficient is under 100 μV/K in size, so the carriers' own conduction of heat would leave a poor thermoelectric."], "on_the_method": {"known_error": "In our only tests with gaps over 1 eV in r²SCAN, on three oxides and TiCoSb, whose gaps reach 2.2 eV, it fell short of all 14 measured coefficients, typically by a third."}}, "run_times": {"this_property": ["r²SCAN single point, 2 runs (7 atoms): 9 s (4×4×4 k-mesh) and 14 s (200 k-points) on 4 vCPUs (AMD EPYC).", "r²SCAN single point with band energies, 2 runs (7 atoms, 4×4×4 k-mesh): 9 s (bands at 3 k-points) and 18 s (bands at 62 k-points) on 4 vCPUs (AMD EPYC).", "r²SCAN+SOC single point with band energies, 4 runs (7 atoms, 4×4×4 k-mesh): from 12 s (bands at 15 k-points) to 24 s (bands at 59 k-points) on 16 vCPUs (AMD EPYC), summing to 79 s.", "r²SCAN+SOC single point with band energies (7 atoms, 4×4×4 k-mesh, bands at 5 k-points): 27 s on 4 vCPUs (AMD EPYC).", "Gaussian-process model of a hybrid's correction to the bands, 3 runs: 1 to 2 s each on 4 vCPUs (AMD EPYC), summing to 5 s.", "HSE06+SOC single point with band energies, 2 runs (7 atoms, 16 k-points, light settings): 4.0 min (bands at 26 k-points) and 5.9 min (bands at 20 k-points) on 16 vCPUs (AMD EPYC).", "BoltzTraP2, band interpolation and Boltzmann transport (7 atoms, 12 bands, 156 irreducible k-points): 13 s on 4 vCPUs (AMD EPYC).", "BoltzTraP2, band interpolation and search for valleys (7 atoms, 12 bands, 156 irreducible k-points): 11 s on 4 vCPUs (AMD EPYC).", "Together these used 3.1 vCPU-hours."]}}